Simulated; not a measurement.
{"formula": "Ti2CrSi6", "space_group": "C222", "property": "electric field gradients and quadrupole couplings", "method": {"name": "r²SCAN", "program": "dft", "known_error": "In our tests on 74 crystals, 83 quadrupole couplings of various elements lay typically 10% from the measured ones, and within 25% four times in five, though small ones can be far off."}, "notes": ["The gradients are for atoms at rest. Vzz is the tensor's principal value of largest size. A coupling is the size of eQVzz/h, for the isotope's tabulated quadrupole moment Q (Stone, IAEA, INDC(NDS)-0833, 2021). A site's number counts its element's sites in the structure's order.", "The remaining notes are on the crystal's structure and ground state.", "r²SCAN puts the magnetic metals Cr, Fe and Co too low in energy beside many of their compounds, so one that has been made can seem unstable, most of all where that element is among its competing phases."], "caution": "Some of these results are doubtful; see the notes after them.", "structure": {"cell": {"a": 4.596, "b": 8.043, "c": 6.407}, "sites": [["Ti", "4k", 0.25, 0.25, 0.6645], ["Cr", "2a", 0, 0, 0], ["Si", "4g", 0, 0.3338, 0], ["Si", "8l", 0.2416, 0.4221, 0.3269]], "relaxed_in": "r²SCAN", "starting_structure": "a calculated one from the Materials Project"}, "values": {"sites": {"Ti": {"Vzz_1e21_V_per_m2": -2.09, "asymmetry": 0.52, "Vzz_axis": "towards a neighbouring Si", "isotope": "49Ti", "quadrupole_coupling_size_MHz": 12.5, "highest_NQR_line_MHz": 2.6}, "Cr": {"Vzz_1e21_V_per_m2": 2.06, "asymmetry": 0.06, "isotope": "53Cr", "quadrupole_coupling_size_MHz": 7.48, "highest_NQR_line_MHz": 3.74}, "Si1": {"Vzz_1e21_V_per_m2": -3.9, "asymmetry": 0.06}, "Si2": {"Vzz_1e21_V_per_m2": -1.65, "asymmetry": 0.74}}}, "ground_state": {"method": "r²SCAN", "program": "dft", "energy_above_hull_meV_per_atom": 62, "magnetic_order": "none"}, "notes_on_the_results": {"notes": ["At Cr, Si1 and Si2, a coarser mesh of k-points may change the gradient by up to a quarter, or by 0.04 × 10²¹ V/m² where it is small."]}, "run_times": {"this_property": ["r²SCAN single point with electric field gradients, 2 runs (9 atoms): 13 s (1,764 k-points) and 18 s (3,564 k-points) on 16 vCPUs (AMD EPYC)."]}}